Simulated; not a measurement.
{"reaction": "[MoF₃(H₂O)₃] + F⁻ ⇌ [MoF₄(H₂O)₂]⁻ + H₂O", "what": "Binding of F⁻, to give Mo(III) with 4 × fluoride, at a net charge of −1", "ligand": {"name": "fluoride", "as_a_neutral_molecule": "HF", "SMILES_without_its_movable_protons,_and_with_its_donors_numbered": "[F-:1]"}, "about": "An equilibrium in water at 25 °C and infinite dilution, of the sort that decides what wet etches, cleans and polishes dissolve and keep in solution. A complex here has one central atom, and is given in its lowest form found, with whatever number of bound waters that has. Ions and ligands are crossed to fill series, so many of these species would really precipitate, polymerise or react further, or form too slowly to be seen, and none of that is considered.", "series": ["Binding of F⁻, to give M(III) with 4 × fluoride, at a net charge of −1", "Binding of L, with a charge of −1, to give Mo(III) with 4 × L, at a net charge of −1", "Binding of F⁻, to give Mo(III) with n × fluoride, at a net charge of +3 − n"], "method": {"solvent": "There are two models of the water, both inside a continuum. The fuller one gives each solute 12 explicit outer waters, beyond any that are bound to its centre. The other has no outer waters. The continuum has no hydrogen bonds, and hydrates small or highly charged ions too weakly, so without outer waters a reaction that neutralises charge is often too favourable by many powers of ten.", "structures": "The learned potential OrbMol-v2, with a cheap continuum and corrections from DFT, searched the number of bound waters, the donors, the protons' places, the shape and the conformation. The lowest forms were then relaxed in B3LYP-D4 by PySCF, in C-PCM water with SMD's radii, with def2-SVP on H to F, def2-TZVP on heavier atoms (less the main groups' f functions), and diffuse functions on N, chalcogens and halogens. They were ranked by their free energy in ωB97M-V, the main method, less 8 kJ/mol for each bound water, which is our estimate of its gain from outer waters. The lowest was given outer waters, as were any close second and any likely form with one or two more bound waters, which may last only among outer ones. The lowest of those was then taken, by that method and the potential's vibrations, or by DFT's own where those were in doubt. It's used in every method. The model with no outer waters uses the form from which that cluster was begun, which needn't be its own lowest. Except under its clusters, a species is described below as it is with no outer waters.", "outer_waters": "The learned potential searched about 250 arrangements of the outer waters on that form, and B3LYP-D4 relaxed the whole of the likeliest cluster in which the solute keeps its protons and ligands. Its vibrations are from one-sided differences of DFT's forces, less the potential's estimate of their anharmonic error. A solute X has the chemical potential of X(H₂O)₁₂, less that of (H₂O)₁₂ at a twelfth of the liquid's concentration. One minimum so stands for the liquid's many arrangements. Bound waters may come off as it relaxes, which leaves more than 12 outer ones, and those further ones are subtracted at water's own chemical potential. The solute's conformation isn't searched again among the waters, so it may keep an inner hydrogen bond that they would really open. A free ligand, or an ion with only water's ligands, usually has the mean of two or three independent searches. Any CCSD(T) value with outer waters is ωB97M-V's, plus what CCSD(T) changes in the reaction without them, in which each proton is for this counted as H₃O⁺ less H₂O. There is none if a species has another form among the waters.", "free_energies": "All methods share the terms for nuclear motion: a rigid rotor with B3LYP-D4's unscaled harmonic vibrations, from differences of its forces, with Grimme's free-rotor entropy for modes under about 100 cm⁻¹. Small imaginary wavenumbers, which waters' nearly free turns often give, count as real. The terms include the spin's multiplicity and the symmetry number, which for a complex and its clusters is that of its donors on the nearest ideal polyhedron, halved if it's chiral and its ligand isn't. A linear complex has the whole molecule's, if that is larger. Other forms, conformers and orbital degeneracy aren't counted. Solutes are at 1 mol/L, and water is the pure liquid.", "stand_ins": "So it searched again, with a closed-shell element standing in for the centre, for the outer waters of [MoF₃(H₂O)₃], and for the forms and outer waters of [MoF₄(H₂O)₂]⁻. DFT relaxed both results with the real element, and the second was taken if it was clearly lower or a new form.", "energies": "Final energies are single points by PySCF, in the def2-TZVPD basis with density fitting, in SMD's continuum of water at 25 °C, with SMD18's radii for Br and I and at least 2 Å for each metal. Elements past Kr have def2's scalar-relativistic core potentials, and there is no other relativity, no spin–orbit coupling and no counterpoise correction. The second continuum is C-PCM, with 1.2 times the van der Waals radii (1.32 Å for H, and at least 2.4 Å for metals) and no surface tensions. The values in a vacuum are on the same structures. There most ions with two or more negative charges don't bind their last electrons, which only the basis holds in. Open shells are unrestricted. Several fillings of the centre's open shell were tried where its levels lie close.", "water": "With outer waters, a water molecule's chemical potential is the step from (H₂O)₁₂ to (H₂O)₁₃, by the means of about 16 searches of each. Without them, it's that of one molecule in the continuum, at 55.34 mol/L.", "properties": "Charges, spins and Wiberg's bond orders are of ωB97M-V's orbitals in SMD, in intrinsic atomic orbitals that are built on the free atoms' Hartree–Fock orbitals. The frontier levels are that calculation's too, where the lowest empty one is often a diffuse state, and the dipole is about the centre of mass.", "tests": "Of 464 species that were searched again with twice the starts, 13 came out over 14 kJ/mol lower with outer waters, which is 2.5 powers of ten in a constant, and 13 as much higher. The largest fall was 25 kJ/mol. Of 925 searches of outer waters on ions that had several, 1 ended over 25 kJ/mol above their middle one, or the lower of two. Such a stray is left out, but wouldn't be noticed in a complex with a ligand, which nearly always has only one. In 189 reactions with no outer waters, ωB97M-V/def2-QZVPPD was 2.9 kJ/mol from the main method on average (4.2% of their free energies' mean size). In 189 reactions with no outer waters, ωB97M-V by Psi4 was 0.9 kJ/mol from the main method on average (1.3% of their free energies' mean size).", "runs": "The runs below include those on rival forms, whose warnings needn't apply to the forms that are used."}, "results": [{"model": "with 12 outer waters", "equation": "[MoF₃(H₂O)₃] + F⁻ ⇌ [MoF₄(H₂O)₂]⁻ + H₂O", "known_error": "Against 553 binding constants that were measured, or follow from measured constants, ωB97M-V's values with 12 outer waters were 2.5 powers of ten off on average (50% of their mean size), with a mean error of +1.8. The other methods' average misses were: PBE0-D3(BJ) 3.3, r²SCAN-D4 2.9, CCSD(T) 2.5 (on 131). Between like-charged cases that differ only in the ion or the ligand, the 2741 changes were off by 67% of their measured mean size, and 92% of the 1754 of a power of ten or more had the right sign. Within one oxidation state, the 2708 changes were off by 67% of their measured mean size, and 92% of the 1736 of a power of ten or more had the right sign. The check of ωB97M-V, whose marks were 2 powers of ten, 50% and 85%, was missed. For the 270 with a ligand that we class, like this one, as binding by one donor, the mean error was +0.3, with a standard deviation of 1.9. For the 16 with this case's charges, the mean error was −0.1, with a standard deviation of 2.0. For the 44 with this ligand, the mean error was +0.1, with a standard deviation of 1.5. Too few have this ion to give an error for those.", "scatter": "Independent searches of one solute's outer waters scatter by about 6 kJ/mol, which here is a standard deviation of about 1.5 in the value.", "log₁₀ K of binding": {"ωB97M-V": -1.3, "PBE0-D3(BJ)": -2.1, "r²SCAN-D4": -2.0}, "agreement": "The 3 methods agree in sign, and span 0.8, or 62% of ωB97M-V's value. They share the structures and the model of the water, whose errors aren't in that spread."}, {"model": "with no outer waters", "equation": "[MoF₃(H₂O)₃] + F⁻ ⇌ [MoF₄(H₂O)₂]⁻ + H₂O", "known_error": "Against 553 binding constants that were measured, or follow from measured constants, ωB97M-V's values with no outer waters were 9.3 powers of ten off on average (185% of their mean size), with a mean error of +9.3. The other methods' average misses were: PBE0-D3(BJ) 10.0, r²SCAN-D4 10.1, LC-ωPBE-D3(BJ) 10.4, CCSD(T) 9.1 (on 188). Between like-charged cases that differ only in the ion or the ligand, the 2741 changes were off by 121% of their measured mean size, and 93% of the 1754 of a power of ten or more had the right sign. Within one oxidation state, the 2708 changes were off by 120% of their measured mean size, and 93% of the 1736 of a power of ten or more had the right sign. The check of ωB97M-V, whose marks were 2 powers of ten, 50% and 85%, was missed. For the 270 with a ligand that we class, like this one, as binding by one donor, the mean error was +6.9, with a standard deviation of 5.1. For the 16 with this case's charges, the mean error was +8.7, with a standard deviation of 4.2. For the 44 with this ligand, the mean error was +14.4, with a standard deviation of 3.7. Too few have this ion to give an error for those.", "log₁₀ K of binding": {"ωB97M-V": 13.5, "PBE0-D3(BJ)": 13.1, "r²SCAN-D4": 14.3, "LC-ωPBE-D3(BJ)": 12.7}, "agreement": "The 4 methods agree in sign, and span 1.6, or 12% of ωB97M-V's value. They share the structures and the model of the water, whose errors aren't in that spread.", "in_another_continuum": {"ωB97M-V in C-PCM": 14.9}}], "free_energy's_parts_kJ_per_mol": {"ωB97M-V energy in a vacuum": -266.7, "ωB97M-V SMD solvation": 191.6, "B3LYP-D4 nuclear motion, with spin and symmetry": -1.9, "total with no outer waters": -77.0, "ωB97M-V change to the model with outer waters": 84.4, "total with 12 outer waters": 7.4}, "species": [{"species": "[MoF₃(H₂O)₃]", "spin": "quartet", "spins_tried": ["quartet"], "ωB97M-V_⟨S²⟩": 3.757, "coordination_number": 6, "shape": "octahedral", "opposite_each_other": ["F and H₂O", "F and H₂O", "F and H₂O"], "bonds_to_the_centre": [{"donor": "F", "B3LYP-D4_lengths_Å": [2.005, 2.005, 2.008], "ωB97M-V_bond_orders": [0.52, 0.52, 0.51]}, {"donor": "H₂O", "B3LYP-D4_lengths_Å": [2.219, 2.22, 2.222], "ωB97M-V_bond_orders": [0.28, 0.28, 0.28]}], "ωB97M-V_charges_e": {"Mo": 1.55, "F, on average": -0.68, "H₂O, on average": 0.17}, "ωB97M-V_spin_on_the_centre": 2.78, "most_positive_proton": {"on": "O", "ωB97M-V_charge_e": 0.441, "B3LYP-D4_bond_length_Å": 0.972}, "ωB97M-V_levels_eV": {"highest filled": -7.8, "lowest empty": 0.539}, "ωB97M-V_dipole_D": 20.43, "ωB97M-V_SMD_solvation_energy_kJ_per_mol": -286.0, "B3LYP-D4_zero_point_energy_kJ_per_mol": 207.0, "symmetry_number": 3, "searched": {"relaxations by the learned potential": 176, "constitutions ranked by DFT": 4, "forms that DFT began to relax": 10}, "its_clusters_with_outer_waters": [{"hydrogen_bonds_given_to_the_outer_waters": 6, "hydrogen_bonds_taken_from_them": 4, "ωB97M-V_charge_on_them_e": 0.22, "B3LYP-D4_bonds_to_the_centre_Å": {"F": [2.035, 2.043, 2.062], "H₂O": [2.141, 2.166, 2.175]}, "ωB97M-V_chemical_potential_less_that_with_no_outer_waters_kJ_per_mol": -59.5}]}, {"species": "F⁻", "spin": "singlet", "ωB97M-V_most_negative_donor's_charge_e": -1.0, "ωB97M-V_levels_eV": {"highest filled": -10.196, "lowest empty": 3.901}, "ωB97M-V_dipole_D": 0.0, "ωB97M-V_SMD_solvation_energy_kJ_per_mol": -358.7, "B3LYP-D4_zero_point_energy_kJ_per_mol": 0.0, "symmetry_number": 1, "its_clusters_with_outer_waters": [{"hydrogen_bonds_given_to_the_outer_waters": 0, "hydrogen_bonds_taken_from_them": 5, "ωB97M-V_charge_on_them_e": -0.36, "ωB97M-V_chemical_potential_less_that_with_no_outer_waters_kJ_per_mol": -73.5}, {"hydrogen_bonds_given_to_the_outer_waters": 0, "hydrogen_bonds_taken_from_them": 4, "ωB97M-V_charge_on_them_e": -0.35, "ωB97M-V_chemical_potential_less_that_with_no_outer_waters_kJ_per_mol": -68.4}, {"hydrogen_bonds_given_to_the_outer_waters": 0, "hydrogen_bonds_taken_from_them": 4, "ωB97M-V_charge_on_them_e": -0.33, "ωB97M-V_chemical_potential_less_that_with_no_outer_waters_kJ_per_mol": -70.5}]}, {"species": "[MoF₄(H₂O)₂]⁻", "spin": "quartet", "spins_tried": ["quartet"], "ωB97M-V_⟨S²⟩": 3.757, "coordination_number": 6, "shape": "octahedral", "opposite_each_other": ["F and F", "F and H₂O", "F and H₂O"], "bonds_to_the_centre": [{"donor": "F", "B3LYP-D4_lengths_Å": [2.022, 2.023, 2.048, 2.049], "ωB97M-V_bond_orders": [0.49, 0.49, 0.44, 0.44]}, {"donor": "H₂O", "B3LYP-D4_lengths_Å": [2.231, 2.232], "ωB97M-V_bond_orders": [0.27, 0.27]}], "ωB97M-V_charges_e": {"Mo": 1.55, "F, on average": -0.71, "H₂O, on average": 0.15}, "ωB97M-V_spin_on_the_centre": 2.76, "most_positive_proton": {"on": "O", "ωB97M-V_charge_e": 0.437, "B3LYP-D4_bond_length_Å": 0.972}, "ωB97M-V_levels_eV": {"highest filled": -7.294, "lowest empty": 0.709}, "ωB97M-V_dipole_D": 16.51, "ωB97M-V_SMD_solvation_energy_kJ_per_mol": -422.3, "B3LYP-D4_zero_point_energy_kJ_per_mol": 146.6, "symmetry_number": 2, "searched": {"relaxations by the learned potential": 352, "constitutions ranked by DFT": 9, "forms that DFT began to relax": 10}, "B3LYP-D4_harmonic_wavenumbers_cm⁻¹": "70 110 122 124 143 153 154 164 187 188 189 333 339 418 434 437 447 458 499 627 634 1588 1589 3739 3740 3809 3810", "B3LYP-D4_atoms_Å": "Mo 0.000 0.000 0.000; F 1.716 -1.074 0.317; F 0.774 0.863 -1.657; F -1.712 1.116 -0.141; F -0.820 -1.503 -1.078; O 0.888 1.650 1.213; O -0.831 -0.939 1.846; H -0.178 -1.241 2.500; H 0.260 2.216 1.694; H 1.560 1.393 1.866; H -1.481 -0.419 2.346", "its_clusters_with_outer_waters": [{"hydrogen_bonds_given_to_the_outer_waters": 4, "hydrogen_bonds_taken_from_them": 7, "ωB97M-V_charge_on_them_e": -0.1, "B3LYP-D4_bonds_to_the_centre_Å": {"F": [2.039, 2.044, 2.062, 2.078], "H₂O": [2.176, 2.185]}, "ωB97M-V_chemical_potential_less_that_with_no_outer_waters_kJ_per_mol": -55.0}], "the_first_cluster's_B3LYP-D4_atoms_Å": "Mo 0.000 0.000 0.000; F 1.960 -0.563 -0.023; F 0.347 1.175 -1.636; F -1.983 0.618 -0.054; F -0.470 -1.585 -1.233; O 0.403 1.629 1.399; O -0.275 -1.277 1.740; H 0.479 -1.215 2.385; H -0.301 1.722 2.097; H 1.279 1.572 1.881; H -1.103 -1.101 2.275; O -2.490 -0.713 3.111; H -3.108 -0.866 2.356; H -2.351 0.260 3.140; O -1.727 1.975 3.017; H -2.169 2.499 2.299; H -1.683 2.557 3.790; O 4.099 2.037 0.316; H 4.786 2.715 0.404; H 3.413 2.436 -0.284; O 2.174 3.065 -1.320; H 1.544 2.325 -1.505; H 1.623 3.686 -0.804; O 3.023 -2.604 1.325; H 2.740 -2.303 2.209; H 2.657 -1.896 0.745; O 0.082 4.172 0.329; H 0.266 3.307 0.762; H 0.283 4.840 1.002; O -3.846 -1.126 0.730; H -3.245 -0.430 0.376; H -3.420 -1.956 0.415; O -2.341 -3.259 -0.293; H -1.620 -2.683 -0.643; H -1.930 -3.754 0.431; O 1.850 -1.036 3.404; H 1.676 -1.017 4.357; H 2.248 -0.161 3.184; O 2.778 1.435 2.570; H 2.958 2.119 3.232; H 3.346 1.659 1.779; O -2.598 3.107 0.696; H -2.414 2.214 0.320; H -1.791 3.621 0.491; O 0.921 -1.930 -3.499; H 0.847 -2.870 -3.720; H 0.405 -1.829 -2.666"}], "run_times": ["a search by a learned potential (OrbMol-v2, with a cheap continuum), with single points and forces by B3LYP-D4 in C-PCM water in PySCF, 2 runs (11 to 13 atoms): 118 to 122 s each on 8 vCPUs (AMD EPYC).", "relaxation of the likeliest forms by B3LYP-D4 in C-PCM water, in PySCF, 3 runs (11 to 13 atoms): 172 to 564 s each on 8 vCPUs (AMD EPYC).", "a search by a learned potential (OrbMol-v2, with a cheap continuum), with single points by B3LYP-D4 in C-PCM water in PySCF (3 atoms): 18 s on 8 vCPUs (AMD EPYC).", "relaxation of the likeliest forms by B3LYP-D4 in C-PCM water, in PySCF (3 atoms): 17 s on 4 vCPUs (AMD EPYC).", "vibrations by B3LYP-D4 in C-PCM water, in PySCF (3 atoms): 5 s on 4 vCPUs (AMD EPYC).", "def2-TZVPD single points in PySCF, in four functionals in SMD water, and in ωB97M-V also in C-PCM and a vacuum, 7 runs (1 to 13 atoms): 8 to 319 s each on 4 vCPUs (AMD EPYC, Intel Xeon).", "vibrations by B3LYP-D4 in C-PCM water, in PySCF, 2 runs (11 to 13 atoms): 100 to 168 s each on 16 vCPUs (AMD EPYC).", "a search of outer waters by a learned potential (OrbMol-v2, with a cheap continuum), 5 runs (37 to 49 atoms): 409 to 707 s each on 32 vCPUs (AMD EPYC, Intel Xeon).", "relaxation with outer waters by B3LYP-D4 in C-PCM water, in PySCF, 7 runs (37 to 49 atoms): 219 to 968 s each on 16 vCPUs (AMD EPYC, Intel Xeon).", "a search of outer waters by a learned potential (OrbMol-v2, with a cheap continuum), with a closed-shell stand-in for the centre, 2 runs (47 to 49 atoms): 1,101 to 1,258 s each on 32 vCPUs (AMD EPYC).", "vibrations with outer waters by B3LYP-D4 in C-PCM water, in PySCF, 8 runs (37 to 49 atoms): 590 to 2,395 s each on 32 vCPUs (AMD EPYC).", "def2-TZVPD single points in PySCF, in three functionals in SMD water, 2 runs (47 to 49 atoms): 947 to 1,010 s each on 16 vCPUs (AMD EPYC).", "single point by B3LYP-D4 in C-PCM water, in PySCF (1 atoms): 10 s on 4 vCPUs (AMD EPYC).", "def2-TZVPD single points in PySCF, in three functionals in SMD water, 3 runs (37 atoms): 510 to 528 s each on 8 vCPUs (AMD EPYC).", "a search by a learned potential (OrbMol-v2, with a cheap continuum and a closed-shell stand-in for the centre), with single points and forces by B3LYP-D4 in C-PCM water in PySCF (11 atoms): 156 s on 8 vCPUs (AMD EPYC)."]}